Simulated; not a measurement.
{"formula": "As2O5", "space_group": "P2_12_12_1", "property": "point defect", "of": {"defect": "Mn on As's site", "site": ["As", "4a", 0.1156, 0.0326, 0.284]}, "method": {"name": "HSE06 supercell at one k-point, with the atoms held where r²SCAN left them after a search in PBEsol, and corrected for its size", "program": "VASP 6.6.1, with our DFT code for the band gap and the permittivities, and pydefect 0.10.1 for the correction", "known_error": "Twelve levels of V to Ni in five semiconductors, none an oxide or halide, lay 0.2 eV too near the valence band on average and up to 0.75."}, "notes": ["VASP then ran HSE06 on five of the defect's structures and on the perfect cell, with the atoms held. Those are the states that were stable in r²SCAN or might become so, with any other spin that lay lowest in PBEsol but that neither of the two could hold, and the hybrid hasn't tested any other charge. The valence-band top is the perfect cell's highest level, moved by r²SCAN's step from its k-point to the true top, and the gap of 3.8 eV is HSE06's by our DFT code.", "Where Mn has a partly filled d or f shell, its levels are less sure, since its structures and spins come from semilocal functionals, and a hybrid too can misplace such a shell.", "Only the nearest neighbours are listed, so longer bonds may be left out.", "The remaining notes are on the crystal's structure and ground state.", "The gap in r²SCAN is typically 20 to 30% too narrow, by our tests."], "caution": "Some of these results are doubtful; see the notes after them.", "values": {"host_band_gap_eV": 3.77, "stable_charges": [1, 0, -1, -2], "transition_levels": [{"charges": "+1/0", "above_valence_band_eV": 0.75, "below_conduction_band_eV": 3.02}, {"charges": "0/-1", "above_valence_band_eV": 2.4, "below_conduction_band_eV": 1.37}, {"charges": "-1/-2", "above_valence_band_eV": 3.31, "below_conduction_band_eV": 0.46}]}, "structure": {"cell": {"a": 4.643, "b": 8.49, "c": 8.692}, "sites": [["As", "4a", 0.1156, 0.0326, 0.284], ["As", "4a", 0.1221, 0.6528, 0.902], ["O", "4a", 0.0492, 0.0049, 0.4748], ["O", "4a", 0.0965, 0.3161, 0.5408], ["O", "4a", 0.1392, 0.1088, 0.7538], ["O", "4a", 0.1755, 0.52, 0.3306], ["O", "4a", 0.2109, 0.2233, 0.2525]], "relaxed_in": "r²SCAN", "starting_structure": "a measured one from the Crystallography Open Database"}, "ground_state": {"method": "r²SCAN", "program": "our DFT code", "energy_above_hull_meV_per_atom": 0, "magnetic_order": "none"}, "notes_on_the_results": {"notes": ["Charges from +2 to −2 were calculated, in a supercell of 84 atoms whose images lie 9.7 Å apart. There, at one mean-value k-point, away from Γ, VASP relaxed 28 defect structures with PBEsol, and then, with r²SCAN, the best at each charge that the defect held. A relaxation stops, often at its first step in the second functional, once it is predicted to gain under 4 meV more in the first or 8 meV in the second, and that gain is counted. One that runs out of steps may have up to 50 meV left. The size correction (after Kumagai and Oba) uses a static permittivity of 7.9 to 10.5 by axis. Of two sites it is on the one that is lowest at a charge of +2, by 1.21 eV in PBEsol. Its other charges were started only there, and on another site its levels may differ.", "As the Fermi level rises through the gap, the defect's charge goes from +1 to 0, then −1, then −2. (+1/0) lies 0.75 eV above the valence-band top and 3.02 eV below the conduction-band bottom. (0/−1) lies 2.40 eV above the valence-band top and 1.37 eV below the conduction-band bottom. (−1/−2) lies 3.31 eV above the valence-band top and 0.46 eV below the conduction-band bottom.", "Counting from the valence-band top, the study from r²SCAN's energies, in the same gap, has (+2/+1) at 0.57 eV; (+1/0) at 1.36 eV; (0/−1) at 2.94 eV.", "At a charge of +1, with one unpaired electron and 81% of the atoms' spin on one Mn, it has 4 O at 1.63 to 1.66 Å, where As had 4 O at 1.68 to 1.70 Å. At a charge of 0, with two unpaired electrons and 93% of the atoms' spin on one Mn, it has 4 O at 1.67 to 1.71 Å, where As had 4 O at 1.68 to 1.70 Å. At a charge of −1, with three unpaired electrons and 93% of the atoms' spin on one Mn, it has 4 O at 1.73 to 1.77 Å, where As had 4 O at 1.68 to 1.70 Å. At a charge of −2, with four unpaired electrons and 95% of the atoms' spin on one Mn, it has 4 O at 1.81 to 1.91 Å, where As had 4 O at 1.68 to 1.70 Å.", "At a charge of +2, HSE06 leaves a force of 1.4 eV/Å, net of any in the perfect cell, on an atom of a localised state that misses being stable by 0.15 eV, so that state might gain up to some tenths of an eV by relaxing.", "HSE06 often makes so wide a gap too narrow, by a few tenths of an eV or, in the widest, by over 2 eV, so levels may lie further from one edge or both than is given, and one just inside the true gap may be missed."]}, "run_times": {"this_property": ["Our DFT code, r²SCAN single point (28 atoms, 45 k-points): 20 s on 4 vCPUs (Intel Xeon).", "Our DFT code, HSE06 single point (28 atoms, 45 k-points): 86 s on 16 vCPUs (AMD EPYC).", "Our DFT code, r²SCAN single point with band energies (28 atoms, 72 k-points, bands at 4 k-points): 37 s on 4 vCPUs (Intel Xeon).", "Our DFT code, r²SCAN DFPT Γ-point phonons, permittivity and Born charges with their ground state (28 atoms, 54 k-points, further k-points of its own for the field's response): 2.8 min on 16 vCPUs (AMD EPYC).", "pydefect, finite-size charge corrections, 31 runs: 2 to 3 s each on 4 vCPUs (AMD EPYC), summing to 79 s.", "Its runs, timed or not, include those on the perfect crystal, and the semilocal search for the defect's structures."]}}